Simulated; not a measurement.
{"formula": "Zr2Nb2Rh", "space_group": "I4/mmm", "property": "electron–phonon coupling and superconductivity", "method": {"name": "Harmonic phonons and their coupling to the electrons by linear response in r²SCAN, without spin–orbit coupling, and then the isotropic Eliashberg equations, with an assumed μ* of 0.13, the conventional value (arXiv:cond-mat/9604124), which we take at the phonons' root mean square energy", "program": "dft", "known_error": "In our tests on 39 superconductors it gave 0.3 to 5.5 times the measured transition temperature, and typically 1.3 times, on 20 its λ was typically 1.5 times the value inferred from experiment, and a few metals that hardly superconduct, or don't, got transitions of up to 12 K."}, "notes": ["The mesh of phonons stands for a supercell 14 Å wide. The electrons' smearing of 0.4 eV, with which the phonons were calculated, can hide a weak charge-density wave. For the sums over the Fermi surface, the phonons and their coupling were interpolated onto a much denser mesh.", "Our own script gets the gap at 0 K, which is Δ and not 2Δ, from the isotropic transition by Mitrović's fit, the coherence length from that gap, and the penetration depth from λ and the plasma energy, as means over directions for a crystal without defects."], "values": {"electron_phonon_coupling_lambda": 0.7, "lambda_by_the_element_that_moves": {"Zr": 0.26, "Nb": 0.3, "Rh": 0.14}, "three_lowest_branches_share_of_lambda_percent": 24, "most_strongly_coupled_share_of_the_zone_that_gives_half_of_lambda_percent": 44, "superconducting_temperature_K": 4.5, "superconducting_temperature_at_other_mu_star_K": {"0.10": 6.1, "0.16": 3.1}, "superconducting_temperature_anisotropic_K": 5.1, "superconducting_temperature_by_mcmillans_formula_K": 4.8, "superconducting_temperature_by_allen_and_dynes_formula_K": 5.0, "superconducting_gap_meV": 0.7, "gap_spread_percent": 60, "london_penetration_depth_nm": 55, "coherence_length_nm": 71, "sommerfeld_coefficient_with_phonon_enhancement_mJ_per_K2_per_mol_of_formula_units": 19, "states_of_both_spins_at_fermi_level_per_eV_per_atom": 0.96, "plasma_energy_eV": 4.6, "root_mean_square_fermi_speed_1e6_m_per_s": 0.4, "coupling_weighted_logarithmic_mean_phonon_energy_meV": 16, "coupling_weighted_root_mean_square_phonon_energy_meV": 18, "lambda_times_mean_square_phonon_energy_meV2": 230, "phonon_energy_below_which_half_of_lambda_lies_meV": 18, "highest_phonon_energy_meV": 28}, "structure": {"cell": {"a": 3.336, "c": 16.777}, "sites": [["Zr", "4e", 0, 0, 0.4032], ["Nb", "4e", 0, 0, 0.2054], ["Rh", "2a", 0, 0, 0]], "relaxed_in": "r²SCAN", "starting_structure": "a calculated one from the Alexandria database"}, "ground_state": {"method": "r²SCAN", "program": "dft", "energy_above_hull_meV_per_atom": 0, "magnetic_order": "none"}, "notes_on_the_results": {"notes": ["The anisotropic transition temperature is from equations that let the gap vary over the Fermi surface, and follow the density of states away from the Fermi level. At a quarter of that temperature, the middle 90% of the states at the Fermi level have gaps of 0.58 to 1.02 meV, a spread of 60% of their mean.", "With an eighth of the points on the mesh for the Fermi surface, λ comes out within 1%, and the transition within 0.1 K. The full mesh's density of states is within 3% of the converged one. The phonons' own mesh wasn't refined. The phonons were calculated directly at none of the wavevectors that would double the primitive cell, so an instability there could be missed."]}, "run_times": {"this_property": ["r²SCAN single point, 2 runs (5 atoms): 3 s (100 k-points) and 7 s (1,125 k-points) on 4 vCPUs (AMD EPYC).", "r²SCAN relaxation (5 atoms, 512 k-points, 2 steps): 6 s on 4 vCPUs (AMD EPYC).", "r²SCAN DFPT electron–phonon coupling with its ground state, Boltzmann resistivity and Eliashberg equations (5 atoms, 200 k-points, 25-point q-mesh, 5,400-point fine k- and q-mesh): 24 min on 16 vCPUs (Intel Xeon).", "Together these used 6.3 vCPU-hours."]}}